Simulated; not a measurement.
{"material": "I4/mcm Ta₂Si(211) on C2/m Sr₂Ru₃O₁₀(110)", "family": "joints between two conductors", "design": {"substrate": "Sr2Ru3O10", "film": "Ta2Si", "fit": 1}, "method": "One abrupt interface between two stoichiometric slabs in vacuum, at 0 K, with the film strained to the substrate. Indices are on the axes of each space group's standard setting. Each crystal was relaxed beforehand in r²SCAN+rVV10 in VASP. The learned potential PET-MAD ranked its faces and endings, and with D3 chose the arrangement, and but for magnetic metals and some other magnets set the film's thinning and inner displacements and each slab's far face, which DFT holds as they are. r²SCAN+rVV10 in our DFT code (PAW, 480 eV, dipole correction) relaxed up to 6 Å on each side of the interface, and the same atoms of each slab alone, for up to three pairs of endings. The values are those of the pair with the highest work of separation less the cost of its two cuts, which is the potential's less what the bare slabs gain in DFT.", "check_against_measurements": {"summary": "The works were compared with published values for 30 pairs. The 6 pairs of solid elements, whose values rest on estimated surface energies, were 0.27 J/m² off (root mean square), but the 24 of a metal on a carbide, nitride or boride, mostly measured as liquid drops and then raised by 28% (the median by which the solid metals' calculated surface energies exceed their liquids' measured surface tensions), were 1.3 J/m² too high on average, and their differences hardly beat predicting none (1.15 against 1.26 J/m²). The work functions of 41 faces, nearly all of elements, were 0.31 eV off, and 0.11 eV too low on average. Works between other compounds, and the distance, are unchecked. About a fifth of the library was added after this comparison: most of its magnets, ordered alloys and semimetals, every crystal of over 24 atoms, and those with Pr, Nd or a noble gas.", "properties": {"work of separation": {"bar": "missed, with an error in a change of 1.18 J/m², against a bar of 0.45 and 1.44 for predicting no change", "least_change_taken_as_resolved": "1.45 J/m²"}, "contact potential": {"bar": "missed, with an error in a change of 0.41 eV, against a bar of 0.30 and 0.82 for predicting no change", "least_change_taken_as_resolved": "0.45 eV"}}}, "warnings": ["Nothing tests how far the two crystals would react in time, or whether this interface could be grown. Other faces, endings or oxygen contents can give very different values."], "caution": "Some of these results are doubtful; see the notes after them.", "substrate": {"formula": "Sr2Ru3O10", "space_group": "C2/m", "lattice_lengths_A": [11.014, 5.528, 6.541], "face": "(110)", "cells_in_the_ending": 1, "outer_planes_before_relaxing": "O, Sr at 0.3 Å, RuO₂ at 0.7 Å, O₂ at 1.1 Å", "on_the_relaxed_bare_face": "each element's outermost atom lies at a depth of 0.0 Å for O, 1.2 Å for Ru and 1.9 Å for Sr", "bare_work_function_eV": 5.72}, "film": {"formula": "Ta2Si", "space_group": "I4/mcm", "lattice_lengths_A": [6.152, 6.152, 5.042], "face": "(211)", "cells_in_the_ending": 1, "outer_planes_before_relaxing": "TaSi, Ta₂ at 0.6 Å, TaSi at 1.1 Å, TaSi at 2.5 Å", "on_the_relaxed_bare_face": "each element's outermost atom lies at a depth of 0.0 Å for Si and 0.5 Å for Ta", "note": "The lattice lengths are the unstrained crystal's, and the bare levels the strained film's.", "bare_work_function_eV": 4.46}, "fit": "2 cells of Ta₂Si(211) on 2 of Sr₂Ru₃O₁₀(110), with [01-1] along [1-12], in 78.7 Å² and 150 atoms; the film is strained by +4.8% and −4.9% in the plane and +0.5% along its normal", "values": {"work_of_separation_J_per_m2": 5.66, "shortest_distance_across_A": 1.63, "contact_potential_eV": -1.26}, "standard_errors": {}, "definitions": {"work_of_separation_J_per_m2": "The energy to part the interface into two relaxed slabs, with the film still strained.", "shortest_distance_across_A": "The shortest distance between an atom of the substrate and one of the film.", "contact_potential_eV": "The film's work function less the substrate's, on the bare faces that join."}, "search": ["the learned potential PET-MAD, with D3's dispersion, relaxed 32 placings, and has a work of separation of 5.37 J/m² for this one", "Sr₂Ru₃O₁₀ ends, before relaxing and in one cell of its face, in O, Sr at 0.3 Å, RuO₂ at 0.7 Å, O₂ at 1.1 Å", "Ta₂Si ends, before relaxing and in one cell of its face, in TaSi, Ta₂ at 0.6 Å, TaSi at 1.1 Å, TaSi at 2.5 Å"], "other_endings": [], "bonding": "shortest distance across 1.63 Å (Si–O, the film's atom first); contacts within 1.17 times their covalent radii and 0.7 Å of both atoms' shortest: Si–O 7.6 per nm² at 1.63–1.78 Å, Ta–O 20.3 per nm² at 1.93–2.39 Å, Si–Ru 1.3 per nm² at 2.47 Å, Ta–Ru 1.3 per nm² at 2.48 Å", "structure": {"cell_A": [[-4.754, 6.388, 0.0], [-7.57, -6.388, 0.0], [0.0, 0.0, 40.32]], "symbols": "O Sr O O Ru O O Ru O O Ru O O Sr O O Sr O O Ru O O Ru O O Ru O O Sr O O Sr O O Ru O O Ru O O Ru O O Sr O O Sr O O Ru O O Ru O O Ru O O Sr O O Sr O O Ru O O Ru O O Ru O O Sr O O Sr O O Ru O O Ru O O Ru O O Sr O Si Ta Ta Ta Ta Si Si Ta Ta Ta Ta Si Si Ta Ta Ta Ta Si Si Ta Ta Ta Ta Si Si Ta Ta Ta Ta Si Si Ta Ta Ta Ta Si Si Ta Ta Ta Ta Si Si Ta Ta Ta Ta Si Si Ta Ta Ta Ta Si Si Ta Ta Ta Ta Si", "substrate_atoms": 90, "positions_from_the_learned_potential_A": [[-5.1, 1.8, 6.93], [-3.3, 3.91, 8.89], [-7.09, -2.51, 8.28], [-0.22, -0.02, 8.34], [-7.42, -4.51, 8.35], [-9.16, -0.6, 8.92], [-1.65, 2.21, 8.69], [-7.51, -1.07, 9.42], [-5.31, 1.89, 10.08], [-4.64, 4.96, 10.59], [-8.65, -4.18, 10.72], [-8.51, -2.31, 10.59], [-1.53, 0.41, 10.7], [-4.07, 0.18, 11.32], [-2.86, 2.52, 11.45], [-8.22, -4.14, 12.56], [-7.1, -1.69, 12.88], [-9.59, -1.96, 13.22], [-2.7, 0.59, 13.31], [-2.41, 2.52, 13.36], [-11.43, -0.13, 13.63], [-4.26, 2.88, 13.81], [-9.84, -0.55, 14.48], [-9.26, -3.97, 15.16], [-8.25, -0.97, 15.33], [-3.55, 2.77, 15.61], [-10.83, -1.69, 15.66], [-3.93, 0.87, 15.75], [-7.83, -5.79, 16.08], [-5.26, 3.05, 16.6], [-2.95, 2.62, 17.47], [-9.08, -1.69, 17.49], [-3.93, 4.58, 18.75], [-4.87, 1.01, 18.66], [-4.71, 2.89, 18.39], [-1.2, -0.13, 18.27], [-8.08, -3.18, 19.16], [-6.04, -0.13, 19.71], [-4.23, 2.6, 20.63], [-10.65, -0.12, 21.17], [-7.68, -2.97, 21.17], [-7.41, -0.98, 20.92], [-8.05, -5.11, 21.2], [-2.33, 1.51, 19.53], [-9.79, -2.76, 21.87], [-6.51, -4.59, 6.93], [-4.7, -2.48, 8.89], [-5.68, 3.88, 8.28], [-6.38, -0.02, 8.34], [-6.02, 1.87, 8.35], [-3.0, -0.6, 8.92], [-7.81, 2.21, 8.69], [-1.35, -1.07, 9.42], [-6.72, -4.5, 10.08], [-6.05, -1.43, 10.59], [-7.24, 2.21, 10.72], [-7.1, 4.07, 10.59], [-7.69, 0.41, 10.7], [-10.24, 0.18, 11.32], [-9.02, 2.52, 11.45], [-6.81, 2.25, 12.56], [-5.7, 4.7, 12.88], [-3.43, -1.96, 13.22], [-8.86, 0.59, 13.31], [-8.57, 2.52, 13.36], [-5.27, -0.13, 13.63], [-5.67, -3.51, 13.81], [-3.68, -0.55, 14.48], [-7.86, 2.42, 15.16], [-2.09, -0.97, 15.33], [-4.95, -3.62, 15.61], [-4.66, -1.69, 15.66], [-10.09, 0.87, 15.75], [-6.42, 0.6, 16.08], [-6.73, -3.31, 16.55], [-4.45, -3.69, 17.5], [-2.86, -1.79, 17.42], [-5.49, -1.79, 18.91], [-6.28, -5.27, 18.71], [-6.27, -3.39, 18.35], [-7.41, 0.02, 18.37], [-6.52, 3.24, 19.13], [-12.1, -0.22, 19.54], [-5.79, -3.89, 21.21], [-4.68, -0.5, 21.41], [-6.06, 3.31, 21.06], [-2.04, -0.67, 21.18], [-6.62, 1.42, 21.03], [-8.64, 1.63, 19.6], [-8.16, 3.47, 21.48], [-12.19, 0.04, 33.39], [-3.92, 2.29, 32.88], [-8.16, -3.84, 32.61], [-6.21, 4.42, 32.57], [-10.45, -1.66, 32.24], [-2.08, 0.51, 32.28], [-4.42, 1.04, 30.78], [-7.47, -6.28, 30.7], [-5.07, 3.47, 30.3], [-2.19, 2.25, 30.22], [-2.64, -0.7, 29.89], [-10.42, -1.66, 29.65], [-5.13, 5.26, 28.44], [-4.34, 1.09, 28.25], [-1.05, 1.27, 27.86], [-10.49, 0.13, 27.79], [-3.37, 3.5, 27.46], [-2.63, -0.67, 27.19], [-8.64, -3.36, 26.03], [-5.09, 5.33, 25.81], [-9.33, -0.89, 25.49], [-2.66, 1.11, 25.3], [-6.78, -5.12, 24.77], [-3.34, 3.55, 24.89], [-5.62, 4.09, 23.5], [-8.63, -3.36, 23.47], [-1.33, 0.16, 23.02], [-10.79, -1.19, 22.93], [-3.92, 2.5, 22.54], [-6.59, -5.19, 22.03], [-8.4, 3.24, 33.39], [-7.7, -0.9, 32.88], [-4.37, -0.65, 32.61], [-10.0, 1.23, 32.57], [-6.66, 1.53, 32.24], [-5.87, -2.69, 32.28], [-8.2, -2.16, 30.78], [-3.69, -3.08, 30.7], [-8.85, 0.28, 30.3], [-5.98, -0.94, 30.22], [-6.42, -3.89, 29.89], [-6.64, 1.53, 29.65], [-8.92, 2.06, 28.44], [-8.13, -2.1, 28.25], [-4.84, -1.92, 27.86], [-6.7, 3.33, 27.79], [-7.16, 0.31, 27.48], [-6.42, -3.87, 27.2], [-4.88, -0.11, 26.04], [-8.88, 2.16, 25.83], [-5.55, 2.35, 25.47], [-6.45, -2.04, 25.39], [-3.11, -1.81, 24.81], [-7.11, 0.4, 24.94], [-9.28, 0.86, 23.59], [-4.94, -0.04, 23.46], [-5.39, -3.11, 23.09], [-7.11, 2.05, 22.96], [-7.59, -0.93, 22.83], [-3.35, -1.34, 21.91]], "relaxed_positions_A": [[-5.1, 1.8, 6.93], [-3.3, 3.91, 8.89], [-7.09, -2.51, 8.28], [-0.22, -0.02, 8.34], [-7.42, -4.51, 8.35], [-9.16, -0.6, 8.92], [-1.65, 2.21, 8.69], [-7.51, -1.07, 9.42], [-5.31, 1.89, 10.08], [-4.64, 4.96, 10.59], [-8.65, -4.18, 10.72], [-8.51, -2.31, 10.59], [-1.53, 0.41, 10.7], [-4.07, 0.18, 11.32], [-2.86, 2.52, 11.45], [-8.22, -4.14, 12.56], [-7.1, -1.69, 12.88], [-9.59, -1.96, 13.22], [-2.7, 0.59, 13.31], [-2.41, 2.52, 13.36], [-11.43, -0.13, 13.63], [-4.26, 2.88, 13.81], [-9.84, -0.55, 14.48], [-9.26, -3.97, 15.16], [-8.25, -0.97, 15.33], [-3.55, 2.77, 15.61], [-10.83, -1.69, 15.66], [-3.93, 0.87, 15.75], [-7.83, -5.79, 16.08], [-5.3, 3.04, 16.67], [-3.02, 2.59, 17.47], [-9.17, -1.6, 17.55], [-3.9, 4.61, 18.67], [-5.04, 1.05, 18.73], [-4.72, 2.89, 18.48], [-1.15, -0.2, 18.3], [-8.17, -3.32, 19.03], [-6.13, -0.21, 19.66], [-4.27, 2.65, 20.62], [-10.58, 0.13, 21.09], [-7.85, -2.93, 21.01], [-7.74, -1.03, 20.58], [-8.09, -5.13, 21.07], [-2.41, 1.41, 19.44], [-9.79, -2.53, 21.75], [-6.51, -4.59, 6.93], [-4.7, -2.48, 8.89], [-5.68, 3.88, 8.28], [-6.38, -0.02, 8.34], [-6.02, 1.87, 8.35], [-3.0, -0.6, 8.92], [-7.81, 2.21, 8.69], [-1.35, -1.07, 9.42], [-6.72, -4.5, 10.08], [-6.05, -1.43, 10.59], [-7.24, 2.21, 10.72], [-7.1, 4.07, 10.59], [-7.69, 0.41, 10.7], [-10.24, 0.18, 11.32], [-9.02, 2.52, 11.45], [-6.81, 2.25, 12.56], [-5.7, 4.7, 12.88], [-3.43, -1.96, 13.22], [-8.86, 0.59, 13.31], [-8.57, 2.52, 13.36], [-5.27, -0.13, 13.63], [-5.67, -3.51, 13.81], [-3.68, -0.55, 14.48], [-7.86, 2.42, 15.16], [-2.09, -0.97, 15.33], [-4.95, -3.62, 15.61], [-4.66, -1.69, 15.66], [-10.09, 0.87, 15.75], [-6.42, 0.6, 16.08], [-6.73, -3.32, 16.57], [-4.45, -3.7, 17.5], [-2.69, -2.0, 17.33], [-5.55, -1.85, 18.92], [-6.18, -5.34, 18.68], [-6.3, -3.47, 18.34], [-7.43, 0.11, 18.25], [-6.41, 3.44, 19.43], [-12.15, -0.28, 19.65], [-5.9, -3.72, 20.99], [-5.03, -0.96, 21.68], [-5.48, 4.26, 20.96], [-2.3, -0.65, 21.04], [-6.74, 1.08, 21.26], [-8.62, 1.64, 19.63], [-8.3, 3.41, 21.52], [-12.0, 0.24, 33.29], [-3.73, 2.48, 32.78], [-7.97, -3.65, 32.51], [-6.03, 4.61, 32.47], [-10.26, -1.47, 32.14], [-1.9, 0.7, 32.18], [-4.23, 1.23, 30.68], [-7.29, -6.09, 30.6], [-4.88, 3.66, 30.2], [-2.01, 2.44, 30.12], [-2.45, -0.5, 29.79], [-10.24, -1.47, 29.55], [-4.95, 5.45, 28.34], [-4.16, 1.28, 28.14], [-0.87, 1.46, 27.76], [-10.3, 0.32, 27.69], [-3.18, 3.72, 27.33], [-2.46, -0.47, 27.1], [-8.46, -3.16, 25.93], [-4.97, 5.55, 25.72], [-9.17, -0.74, 25.33], [-2.51, 1.35, 25.23], [-6.72, -4.9, 24.62], [-3.24, 3.77, 24.78], [-5.49, 4.32, 23.43], [-8.57, -3.07, 23.38], [-1.39, 0.31, 22.82], [-10.75, -0.99, 22.79], [-3.77, 2.63, 22.49], [-6.62, -4.98, 21.91], [-8.22, 3.43, 33.29], [-7.52, -0.71, 32.78], [-4.19, -0.45, 32.51], [-9.81, 1.42, 32.47], [-6.48, 1.72, 32.14], [-5.68, -2.49, 32.18], [-8.02, -1.96, 30.68], [-3.5, -2.89, 30.6], [-8.67, 0.47, 30.2], [-5.79, -0.75, 30.12], [-6.24, -3.7, 29.79], [-6.45, 1.72, 29.55], [-8.73, 2.26, 28.34], [-7.94, -1.91, 28.14], [-4.65, -1.73, 27.76], [-6.52, 3.52, 27.69], [-7.0, 0.53, 27.34], [-6.24, -3.67, 27.08], [-4.73, 0.08, 25.98], [-8.76, 2.35, 25.7], [-5.41, 2.51, 25.34], [-6.3, -1.83, 25.25], [-2.97, -1.63, 24.71], [-6.99, 0.61, 24.75], [-9.15, 1.03, 23.47], [-4.72, 0.18, 23.49], [-5.28, -2.95, 22.86], [-7.02, 2.32, 22.81], [-7.25, -0.58, 22.45], [-3.34, -1.42, 22.03]], "largest_force_eV_per_A": 0.073}, "notes_on_the_results": {"warnings": ["The joined cell has rearranged, moving an atom of Sr in Sr₂Ru₃O₁₀ by 1.6 Å, and another search could end elsewhere.", "The crystals have begun to react or mix, and the values include that. These atoms have lost at least half of their shortest bonds to their own crystal, and are bonded to the other: 4 O of Sr₂Ru₃O₁₀ (from Ru to Si) and 1 O of Sr₂Ru₃O₁₀ (from Ru to Ta).", "In the joined cell, through much of the slab of Sr₂Ru₃O₁₀, some distances between neighbours have changed by about 0.5 Å beyond any strain, so it may no longer have the structure that is named."]}, "run_times": ["structure search with the learned potential PET-MAD and D3 (150 atoms): 595 s on 16 vCPUs (AMD EPYC).", "r²SCAN+rVV10 relaxation of a slab in our DFT code, 3 runs (60 to 150 atoms): 265 to 1,214 s each on 16 vCPUs (Intel Xeon).", "r²SCAN+rVV10 single point of a slab in our DFT code, 3 runs (60 to 150 atoms): 48 to 478 s each on 16 vCPUs (Intel Xeon)."]}